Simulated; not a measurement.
{"formula": "Cs3RbRh2O6", "space_group": "C2/m", "property": "band gap", "method": {"name": "HSE06, without phonons or spin–orbit coupling", "program": "dft", "known_error": "In our one test on a magnet of a 4d or 5d metal HSE06's gap was about 2 eV wider than the measured one, and in 44 magnetic insulators of 3d metals it missed by 0.7 eV on average."}, "notes": ["Whether the gap is direct is judged in the zone of the magnetic cell, which is twice as large as the crystal's primitive cell and folds its bands.", "An atomic sphere holds only a third to three quarters of a 4d or 5d ion's spin.", "The remaining notes are on the crystal's structure and ground state.", "r²SCAN+rVV10 can choose the wrong magnetic order, or give one to a crystal that really has none."], "caution": "The crystal's structure or ground state is in some doubt; see the notes after the results.", "structure": {"cell": {"a": 11.355, "b": 6.737, "c": 7.666, "beta": 102.69}, "sites": [["Cs", "2a", 0, 0, 0], ["Cs", "4i", 0.3322, 0, 0.7439], ["Rb", "2c", 0, 0, 0.5], ["Rh", "4i", 0.3326, 0, 0.2593], ["O", "4i", 0.1986, 0, 0.3524], ["O", "8j", 0.1111, 0.2652, 0.7809]], "relaxed_in": "r²SCAN+rVV10", "starting_structure": "a calculated one from the Alexandria database"}, "values": {"band_gap_eV": 2.02, "gap_type": "indirect, but nearly direct", "least_direct_gap_eV": 2.04, "sizes_of_the_largest_moments_within_atomic_spheres_μB": {"Rh": 0.44, "O": 0.19}}, "ground_state": {"method": "r²SCAN+rVV10", "program": "dft", "energy_above_hull_meV_per_atom": 88, "band_gap_eV": 0.61, "magnetic_order": "antiferromagnetic", "kind_of_order_is_decided_in_this_method": false}, "notes_on_the_results": {"notes": ["The remaining notes are on the crystal's structure and ground state.", "The crystal's relaxation began in space group P-3m1 with 12 atoms in the primitive cell, and didn't keep that symmetry.", "The magnetic order is undecided, since the lowest states are too close to rank with confidence.", "The ground state leaves out spin–orbit coupling, which is strong on Rh, and can change or remove the moments, and with them the order and any gap."]}, "run_times": {"this_property": ["HSE06 single point with band energies (24 atoms, 15 k-points, bands at 5 k-points, spin-polarised): 95 s on 16 vCPUs (Intel Xeon)."]}}